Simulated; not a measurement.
{"formula": "La5Ag2Ga2", "space_group": "Cmce", "property": "plasma frequency and Fermi velocity", "method": {"name": "r²SCAN", "program": "The DFT code and BoltzTraP2 26.3.1", "known_error": "In our tests on 28 metals, its plasma frequencies missed the measured ones by 13% in the median and were mostly too high, most of all in the magnets Fe and FeSn, at 1.7 and 2.6 times the measured."}, "notes": ["BoltzTraP2 interpolated the bands from 1205 irreducible k-points. The sums over the Fermi surface are at 300 K, without spin–orbit coupling. The plasma frequency is Drude's, unscreened. All electrons are taken to have one mean free path λ, which isn't calculated. Correlations that make electrons heavier are left out."], "structure": {"cell": {"a": 16.81, "b": 7.999, "c": 7.944}, "sites": [["La", "4a", 0, 0, 0], ["La", "16g", 0.1373, 0.1816, 0.3226], ["Ag", "8d", 0.213, 0, 0], ["Ga", "8f", 0, 0.1144, 0.6134]], "relaxed_in": "r²SCAN", "starting_structure": "a calculated one from the Alexandria database"}, "values": {"plasma_frequency_eV": 2.25, "rms_fermi_velocity_1e5_m_per_s": 2.2, "resistivity_times_mean_free_path_1e-16_ohm_m2": 23.1, "lowest_plasma_frequency_eV": 1.83, "highest_plasma_frequency_eV": 2.53, "resistivity_times_mean_free_path_along_best_axis_1e-16_ohm_m2": 18.8, "resistivity_times_mean_free_path_along_worst_axis_1e-16_ohm_m2": 34.2}, "ground_state": {"method": "r²SCAN", "program": "dft", "energy_above_hull_meV_per_atom": 50, "magnetic_order": "none"}, "notes_on_the_results": {"notes": ["The plasma frequency is 2.53 eV along b, 2.33 along c and 1.83 along a, with a root mean square of 2.25. On their own k-mesh, these sums have 1.18 states per eV and atom at the Fermi level.", "The resistivity times λ is 18.8 × 10⁻¹⁶ Ω m² along b, 21.0 along c and 34.2 along a, with a harmonic mean of 23.1."]}, "run_times": {"this_property": ["r²SCAN single point with band energies, 10 runs (18 atoms, 90 k-points): from 24 s (bands at 32 k-points) to 3.6 min (bands at 320 k-points) on 16 vCPUs, summing to 24 min.", "BoltzTraP2, band interpolation and Boltzmann transport, 5 runs (18 atoms): from 4 s (12 bands, 32 irreducible k-points) to 14 s (14 bands, 1,205 irreducible k-points) on 4 vCPUs (AMD EPYC), summing to 34 s.", "Together these used 6.5 vCPU-hours."]}}